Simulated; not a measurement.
{"step": "H2O* + F* → HF* + OH*", "face": "θ-CuAl₂(001)", "about": "Part of a network of reactions for the thermal atomic layer deposition of CuAl2 on itself. The slab was cut from the crystal at rev-vdW-DF2's lattice (a = 6.044, c = 4.870 Å), and is 7.1 Å thick, with its lowest 55% of atoms held and Al outermost. In rev-vdW-DF2 it had the lowest surface energy of 29 endings of 9 low-index faces that aren't polar, each in its smallest cell, at chemical potentials midway between those of the film's equilibria with its two neighbouring solids. In rev-vdW-DF2's tests of this slab with Cl, CO and an adatom, a finer k-mesh than the energies' moved an energy of adsorption by up to 0.07 eV (5.8%), a wider cell (where the site was the same) by 0.02 eV (1.8%), and more held layers by 0.10 eV (8.0%), where the percentages are of those energies' mean size. The film is taken to be this form of the crystal, though it may grow in another, or be amorphous.", "method": "Plane-wave PAW DFT in our DFT code. rev-vdW-DF2 made the structures and vibrations, from starts that learned potentials proposed, and r²SCAN+rVV10, optB88-vdW and RPBE are single points on those structures. optB88-vdW is close kin to rev-vdW-DF2, so their agreement shows little, and RPBE has no dispersion, so it binds large fragments too weakly. A star marks what is adsorbed. Each fragment is alone in its cell on a clean face, where a film that grows is crowded and rough. Energies are electronic, with no zero-point energy unless they say so. The slab is Al64Cu24, with its lowest 48 atoms held, in a cell of 1.46 nm² by 25 Å, with a dipole correction. Its k-mesh is 3×3 for structures and 3×3 for energies, which are extrapolated from a Gaussian smearing of 0.2 eV. Each energy had a search for lower electronic states. rev-vdW-DF2's also tested for a magnet, and the other methods have spin only where it found one. Wavenumbers are with the slab held still, so by the reduced mass the stretch of a bond to one of its atoms is too low, by up to about half where that atom is much the lighter. Reactants and products are each at their lowest found, and apart, from runs that aren't among those timed here. Atoms count as bonded within 1.22 times the sum of their covalent radii plus 0.1 Å, and hollows of different stacking aren't told apart.", "search": "The learned potential PET-MAD began 18 scans and 40 guesses with the bonds half made, and refined the lowest, which it also tried at 24 other places. Another learned potential climbed from 32 copies of the lowest tops. DFT tried 2 of the lowest paths, and a lower one may exist. Moves between sites and conformers are taken to be faster than the step. One calculator jumped between all these structures, which is the likely cause of any warning on its trajectory's energy.", "known_errors": ["Against 15 barriers of small molecules on Ru, Rh, Ir and NiAl, derived from measurements (three are those of functionals that match molecular beams, one of them RPBE), the mean absolute error was 0.41 eV (46% of the mean size) in rev-vdW-DF2, 0.50 (55%) in r²SCAN+rVV10, 0.35 (39%) in optB88-vdW and 0.16 (18%) in RPBE. On average rev-vdW-DF2 put the 7 from the gas 0.56 eV (77%) too low, the 5 splittings on the surface 0.29 eV (31%) too low and the 3 recombinations 0.28 eV (22%) too high. In rev-vdW-DF2, 29 differences between them of over 0.2 eV (0.87 on average) were 58% off, and 86% had the right sign. So rev-vdW-DF2 missed our pass mark (0.2 eV and 25%, with differences under 50% off and 85% right in sign). RPBE met it. Trends between faces are barely tested. No measured case had a halogen, a precursor or a large ligand, or was on Mo or a silicide.", "A random 162 steps were searched again on PET-MAD alone, about three times as hard and from another seed. In rev-vdW-DF2 its top was over 0.1 eV lower (about 14% of a typical barrier) in 24, and that much higher in 11. Only 10 of the lower ones were converged saddles that lead to the products, and those were at most 0.5 eV lower.", "As a test of the program alone, VASP made r²SCAN+rVV10 single points on the same structures for 1099 steps of smaller fragments without spin. Its barriers differed from our DFT code's by a mean 0.004 eV (0.6% of their mean size), and by at most 0.03."], "outcome": "The top is a saddle that was converged on DFT's forces, with a negative curvature along its mode. DFT relaxations from its two sides gave the structures before and after it. Those could stop at 0.05 eV/Å, so either may be a shelf and no true minimum.", "top_above_the_reactants_eV": {"rev-vdW-DF2": 0.67, "r²SCAN+rVV10": 0.54, "optB88-vdW": 0.71, "RPBE": 0.69, "range": "0.17 eV, 26% of their mean size (0.17 eV without RPBE)"}, "reaction_energy_eV": {"rev-vdW-DF2": 0.65, "r²SCAN+rVV10": 0.49, "optB88-vdW": 0.7, "RPBE": 0.74, "range": "0.25 eV, 39% of their mean size (0.21 eV without RPBE)", "signs": "agree"}, "rates": {"about": "By transition-state theory, at kT/h over the highest in free energy of the top and the two sides, with no tunnelling, diffusion or count of equivalent paths. Where two fragments meet, a constant is per site, and is to be multiplied by both coverages. The adsorbate's atoms vibrate harmonically on a rigid slab, with imaginary modes and those under 50 cm⁻¹ raised to that, which understates the entropy of what is loosely bound.", "°C": [200, 300, 400], "forward": {"rev-vdW-DF2_zero_point_change_to_the_top_eV": -0.05, "rev-vdW-DF2_prefactor_over_the_top_at_300_°C_per_s": "2.7e+13", "log10_rate_constant_per_s": {"rev-vdW-DF2": [6.8, 8.0, 8.9], "r²SCAN+rVV10": [8.2, 9.2, 9.9], "optB88-vdW": [6.3, 7.6, 8.5], "RPBE": [6.0, 7.3, 8.3], "range": [2.2, 1.9, 1.6], "range_without_RPBE": [1.9, 1.6, 1.4]}}, "backward": {"rev-vdW-DF2_zero_point_change_to_the_top_eV": 0.02, "rev-vdW-DF2_prefactor_over_the_top_at_300_°C_per_s": "2.1e+13", "log10_rate_constant_per_s": {"rev-vdW-DF2": [12.9, 13.0, 13.1], "r²SCAN+rVV10": [12.6, 12.7, 12.9], "optB88-vdW": [13.0, 13.1, 13.1], "RPBE": [13.0, 13.1, 13.1], "range": [0.4, 0.4, 0.2], "range_without_RPBE": [0.4, 0.4, 0.2]}}}, "in_rev-vdW-DF2": {"apart": {"H2O*": "O to 1 Al", "F*": "F to 1 Al", "HF*": "F to 1 Al", "OH*": "O to 2 Al"}, "along_the_path": {"before": {"eV_against_the_top_on_the_structures_mesh": -1.05, "parting_O1–H3_Å": 1.02, "forming_H3–F4_Å": 1.55, "bonded": "O to 1 Al; F to 1 Al"}, "top": {"eV_against_the_top_on_the_structures_mesh": 0.0, "parting_O1–H3_Å": 2.31, "forming_H3–F4_Å": 0.94, "bonded": "O to 2 Al"}, "after": {"eV_against_the_top_on_the_structures_mesh": -0.23, "parting_O1–H3_Å": 2.93, "forming_H3–F4_Å": 0.97, "bonded": "O to 2 Al"}}, "at_the_top": {"bonds_to_the_slab_Å": {"O1–Al(s)": [1.91, 1.92]}, "own_bonds_Å": {"O1–H2": 0.98, "H3–F4": 0.94}, "bader_charge_e": -1.01, "bader_charges_e": {"O1": -1.52, "H2": 0.57, "H3": 0.67, "F4": -0.72}, "work_function_eV": {"clean": 4.06, "with_it": 4.18}, "largest_move_of_a_slab_atom_Å": 0.2, "wavenumbers_cm-1": "275i 24 34 84 182 279 320 409 486 812 3568 3752", "structure_Å": "O1 0.00 0.00 1.19; H2 -0.47 -0.48 1.90; H3 1.96 0.36 2.35; F4 2.26 -0.05 3.14; Al(s) 0.97 -1.07 -0.06; Al(s) -1.08 1.01 -0.03"}}, "notes": ["In RPBE the top lies below the reactants or the products, so the barrier is only the rise to the higher of those."], "notes_on_the_results": {"doubts": ["The minimum just after the top lies 0.21 eV below the products apart, so the way back from there is that much higher.", "The minimum just before the top, with the reactants side by side, lies 0.37 eV below them apart, so the barrier from there is that much higher."]}, "run_times": ["a search for a fragment's poses with the learned potential PET-MAD (91 atoms): 176 s on 16 vCPUs (AMD EPYC).", "a search for a step's saddles with the learned potential PET-MAD (92 atoms): 1,519 s on 16 vCPUs (AMD EPYC).", "rev-vdW-DF2 search for a saddle and its ends in our DFT code, with the learned potential PET-MAD choosing the steps, 2 runs (92 atoms): 339 to 3,405 s each on 16 vCPUs (AMD EPYC).", "rev-vdW-DF2 relaxation of a slab in our DFT code (88 atoms): 45 s on 16 vCPUs (AMD EPYC).", "rev-vdW-DF2 single point on a slab in our DFT code, with a search for lower electronic states, 3 runs (88 to 92 atoms): 29 to 467 s each on 16 vCPUs (AMD EPYC, Intel Xeon).", "r²SCAN+rVV10 single point on a slab in our DFT code, with a search for lower electronic states, 2 runs (88 to 92 atoms): 112 to 204 s each on 16 vCPUs (AMD EPYC).", "optB88-vdW single point on a slab in our DFT code, with a search for lower electronic states, 2 runs (88 to 92 atoms): 32 to 71 s each on 16 vCPUs (AMD EPYC).", "RPBE single point on a slab in our DFT code, with a search for lower electronic states, 2 runs (88 to 92 atoms): 34 to 72 s each on 16 vCPUs (AMD EPYC).", "searches for saddles and their ends with a learned potential, and not DFT (92 atoms): 50 s on one shared H100.", "rev-vdW-DF2 force constants of an adsorbate by finite differences in our DFT code (92 atoms): 796 s on 16 vCPUs (AMD EPYC)."]}